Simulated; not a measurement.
{"what": "the O 1s and Si 2p XPS lines at a defect", "defect": "interstitial H", "place": "1.0 Å into the amorphous SiO₂ from interface 2, strained Si₀.₇₅Ge₀.₂₅(001) under SiO₂", "stack": "SiO₂ on strained Si₀.₇₅Ge₀.₂₅(001)", "series": ["XPS lines: interstitial H in a stack of SiO₂ on strained Si₀.₇₅Ge₀.₂₅(001), by its depth at interface 2, strained Si₀.₇₅Ge₀.₂₅(001) under SiO₂"], "model": "The clean cell has 208 atoms and is 10.9 × 10.9 Å in the plane. It repeats 18 Å of Si₀.₇₅Ge₀.₂₅ and 12 Å of amorphous SiO₂, with no vacuum. In the plane the Si₀.₇₅Ge₀.₂₅ has r²SCAN's lattice constant of Si (a = 5.444 Å). The alloy is ordered, but its atoms that bond to the film's anions are all Si, and so are those that bear H. Its band edges are those of a 16-atom cell of another order, which in r²SCAN lay within 0.06 eV (about 10% of the gap) of the mean of six random 64-atom ones. The film is one small, fully bonded network of about 2.2 g/cm³, which stands in for the glass. The channel's atoms with one, two and three bonds to O number 2, 5 and 2 at interface 1, and 2, 5 and 0 at interface 2. The cell has the bonds of a model of SiO₂ on Si(001). That is one of 48 networks that were annealed by switching bonds under a model of springs, with six H atoms on chosen sorts of site. The learned potential PET-MAD relaxed the lowest, and r²SCAN chose among eight for a low energy, a clean gap, a small field in the channel and a usual density. The cell was aged until 47 anneals and pushes with PET-MAD proposed nothing that r²SCAN put 0.01 eV lower. r²SCAN then relaxed its atoms and its period. A real interface has many local structures, and this is only one. The disorder of so small a cell leaves a built-in field of about 0.5 V/nm in the film, in HSE06, which shifts its levels with depth. The alloy's order has two planes of pure Si and two of half Ge in turn, which a trend with depth will follow. The three planes beside interface 2 have no Ge.", "method": "XPS binding energies by ΔSCF in VASP 6.6.1, with plane waves to 420 eV and PAW potentials, in the screened hybrid HSE06, the meta-GGA r²SCAN and the GGA PBEsol, each self-consistent. A binding energy is the total energy with one core electron taken from one atom, less the ground state's, with the atoms held. The valence electrons relax about the hole. The hole is spherical and has no spin, and the other core electrons are frozen, so there are no multiplets, spin–orbit splittings, satellites or widths. The structures were relaxed beforehand in our DFT code's HSE06. The runs have the one k-point (¼, ¼, ¼). The electron leaves the cell, and the hole's periodic images are removed by this study's own solution of Komsa and Pasquarello's model, with the layers' calculated optical permittivities. That leaves a lone hole at its nearest interface, with the thick layer on each side going on for ever, and with any layer of under 8.5 Å between them as it is. No layer has free carriers. The defect has the lowest form that a search found near its site, from starts that were built by rule or proposed by learned potentials. It's named as it was built, and its bonds show what it became. Only a few of the added and near atoms have a hole. Most near ones were picked for a bond to an added atom or for the largest change of their potential in our DFT code, so they aren't typical. Each charge has the spin that a search for lower electronic states found in our DFT code, and keeps it with the hole. Of the charges that stayed at the defect, those given are up to three that HSE06 has lowest as the Fermi level crosses the gap of Si₀.₇₅Ge₀.₂₅, with the one at its top, and the neutral one of a bare O vacancy. None under −4 was tried, and those over +4 only for some impurities and added protons. The defect's own images are removed by that model too, with static permittivities, and its cell is lined up with the clean stack at the far atoms. The PAW files are Ge_d_GW, H, O and Si_GW. VASP's warning from BRMIX comes once, as a charged cell's run starts from neutral atoms' densities, and is harmless there. Where mixing didn't settle, a run went on by direct minimisation, and any error from FEXCP is that first try's.", "known_errors": "Against measurements, this study's HSE06 values (r²SCAN's at metals) were off on average by 0.32 eV (28.4%) in 55 shifts of atoms at interfaces or defects (with the right sign in 50 of the 51 of 0.3 eV or more), 0.33 eV (12.1%) in 16 shifts between layers (with the right sign in 16 of the 16 of 0.3 eV or more) and 0.42 eV (42% of a typical shift of 1 eV) in 38 lines counted from another element's or from a metal's Fermi level. Our marks are 25% with nine right signs in ten for each of the first two groups, and 0.5 eV for the third. By those, the first misses. Without GeO₂'s values, whose miss led us to change Ge's PAW file, the first group was 0.29 eV (26.6%) off, and the first misses. 49 more measured values have no calculated one. A measured peak's assignment to a bonding is itself often inferred, and some were measured on another shell, as Ga's and Ge's 3d. Of the shifts in the first two groups, O's 12 were 0.50 eV (32.1%) off; Si's 36 were 0.20 eV (10.8%) off. As a test of the frozen core, HSE06's shifts between gas molecules were set against all-electron ΔSCF in PySCF: O 1s was, on average over 15 shifts, 0.02 eV (1%) off; Si 2p was, on average over 5 shifts, 0.26 eV (12%) too large. In r²SCAN, a cell of twice the area moved six shifts in three clean stacks by up to 0.04 eV (4% of a shift of 1 eV), and a 4 × 4 mesh of k-points by up to 0.01. A shift between two layers includes this model's interface dipole. Its error can only be judged from the band offsets, which have the functional's own error too. Over this study's defects the size checks average 0.02, 0.03 and 0.07 eV at charges 0, ±1 and ±2 (about 9, 3 and 6% of the initial-state changes), though far-reaching forms have none. At ±3 and ±4, where few have one, the correction for the defect's images averages 0.4 eV (25%). No higher charge has one, so those are the least sure. ", "notes": ["The Fermi levels given are this cell's. With the changes of HSE06's energies in a cell of twice the area, another charge is the lowest over 13% of the gap."], "conventions": "A shift is positive where the binding energy is higher, and counts from a layer's mean line in the clean stack: O 1s from that of the amorphous SiO₂ and Si 2p from that of the Si₀.₇₅Ge₀.₂₅. A mean line is that of the layer's regular inner atoms, with their mean initial state and the mean screening of up to three of them. A shift's initial-state part is that of the core's Kohn–Sham level in the ground state, and its final-state part is the rest, which comes from how the hole is screened. Each binding energy is calculated as a difference from the same line in a gas, and put on an absolute scale by the measured O 1s at 539.9 eV in H₂O (as given in Huang, J. Chem. Theory Comput., 20, 7990, 2024) and Si 2p at 107.3 eV in SiH₄ (as given in Ozaki, arXiv:1607.05544, 2016). A shift uses no measured value. The valence edge of Si₀.₇₅Ge₀.₂₅ is its bulk's, at the layer's middle in the clean stack, in each functional's own bands, and a crystal's includes spin–orbit coupling. Its distance from this cell's last filled level is our DFT code's, with r²SCAN's for PBEsol. A measurement from the Fermi level is higher by that level's height over the edge. An IAO charge is an atom's charge in our DFT code's intrinsic atomic orbitals, in HSE06, without the hole. Atoms keep their numbers in the clean stack. A depth counts from the plane that divides two layers, which an interface's own atoms can lie on either side of. Both interfaces are strained Si₀.₇₅Ge₀.₂₅(001) under SiO₂. Added atoms follow the last. A change is an atom's binding energy with the defect, less its own in the clean stack. Places in Å count from the defect's centre, with z across the layers. A size check is what a cell of twice the area, relaxed again, would add to a line's initial-state part, going by the potential at that atom in our DFT code's HSE06. The values don't include it.", "mean_lines_of_the_clean_stack": [{"line": "Si 2p", "layer": "Si₀.₇₅Ge₀.₂₅", "inner_atoms": 56, "of_which_a_hole_counts_in_the_mean": 1, "shift_eV": "the zero", "Si 2p binding energy from the valence edge of Si₀.₇₅Ge₀.₂₅, eV": {"HSE06": 99.41, "r²SCAN": 99.53, "PBEsol": 99.84}, "standard_deviation_of_their_initial_state_shifts_in_PBEsol_eV": 0.09, "slope_of_the_layer's_initial_state_shifts_along_z_in_PBEsol_eV_per_nm": -0.04, "part of the line that is screening by the other layers, in the continuum model, eV": 0.02}, {"line": "Si 2p", "layer": "amorphous SiO₂", "inner_atoms": 17, "of_which_a_hole_counts_in_the_mean": 3, "shift_eV": {"HSE06": 4.19, "r²SCAN": 4.3, "PBEsol": 3.9}, "Si 2p binding energy from the valence edge of Si₀.₇₅Ge₀.₂₅, eV": {"HSE06": 103.6, "r²SCAN": 103.83, "PBEsol": 103.75}, "standard_deviation_of_their_initial_state_shifts_in_PBEsol_eV": 0.22, "slope_of_the_layer's_initial_state_shifts_along_z_in_PBEsol_eV_per_nm": 0.67, "part of the line that is screening by the other layers, in the continuum model, eV": -0.24}, {"line": "O 1s", "layer": "amorphous SiO₂", "inner_atoms": 28, "of_which_a_hole_counts_in_the_mean": 3, "shift_eV": "the zero", "O 1s binding energy from the valence edge of Si₀.₇₅Ge₀.₂₅, eV": {"HSE06": 532.59, "r²SCAN": 532.88, "PBEsol": 533.03}, "standard_deviation_of_their_initial_state_shifts_in_PBEsol_eV": 0.15, "slope_of_the_layer's_initial_state_shifts_along_z_in_PBEsol_eV_per_nm": 0.67, "part of the line that is screening by the other layers, in the continuum model, eV": -0.24}], "the_same_atoms_in_the_clean_stack": [{"atom": "O205", "place": "0.2 Å into the Si₀.₇₅Ge₀.₂₅ from interface 2", "bonds_angstrom": {"Si3": 1.651, "Si4": 1.653}, "bond_angles_degrees": [148], "iao_charge": -0.88, "O 1s shift, eV": {"HSE06": -1.21, "r²SCAN": -1.21, "PBEsol": -1.2}, "parts_of_PBEsol's_shift_eV": {"initial_state": 0.22, "final_state": -1.42}}, {"atom": "Si8", "place": "0.8 Å into the Si₀.₇₅Ge₀.₂₅ from interface 2", "bonds_angstrom": {"O185": 1.663, "Si14": 2.362, "Si11": 2.382, "Si7": 2.418}, "iao_charge": 0.59, "Si 2p shift, eV": {"HSE06": 0.99, "r²SCAN": 0.99, "PBEsol": 0.88}, "parts_of_PBEsol's_shift_eV": {"initial_state": 0.57, "final_state": 0.31}}, {"atom": "Si4", "place": "0.6 Å into the Si₀.₇₅Ge₀.₂₅ from interface 2", "bonds_angstrom": {"O161": 1.639, "O205": 1.653, "Si10": 2.368, "Si15": 2.379}, "iao_charge": 1.08, "Si 2p shift, eV": {"HSE06": 2.01, "r²SCAN": 2.04, "PBEsol": 1.81}, "parts_of_PBEsol's_shift_eV": {"initial_state": 1.13, "final_state": 0.68}}], "with_the_defect": [{"charge": "+1", "net_spin_moment_mu_B": 0, "Fermi levels at which our DFT code's HSE06 has it lowest of the charges that stayed at the defect, in eV over the valence edge of Si₀.₇₅Ge₀.₂₅ where that layer comes nearest, in a gap of 0.91 eV": [0.0, 0.59], "place": "1.0 Å into the amorphous SiO₂ from interface 2", "new_bonds_angstrom": {"O205–H209": 1.0}, "atoms_with_a_hole": [{"atom": "O205", "which": "bonded to the added H", "place": "at interface 2", "bonds_angstrom": {"H209": 0.997, "Si3": 1.822, "Si4": 1.834}, "bond_angles_degrees": [112, 112, 136], "iao_charge": -0.74, "O 1s shift, eV": {"HSE06": 1.7, "r²SCAN": 1.64, "PBEsol": 1.42}, "parts_of_PBEsol's_shift_eV": {"initial_state": 2.61, "final_state": -1.19}, "change_eV": {"HSE06": 2.92, "r²SCAN": 2.84, "PBEsol": 2.62}, "parts_of_PBEsol's_change_eV": {"initial_state": 2.4, "final_state": 0.22}, "size_check_eV": 0.01}, {"atom": "Si8", "which": "4.9 Å from the defect's centre", "place": "0.7 Å into the Si₀.₇₅Ge₀.₂₅ from interface 2", "bonds_angstrom": {"O185": 1.662, "Si14": 2.362, "Si11": 2.387, "Si7": 2.416}, "iao_charge": 0.59, "Si 2p shift, eV": {"HSE06": 1.32, "r²SCAN": 1.3, "PBEsol": 1.13}, "parts_of_PBEsol's_shift_eV": {"initial_state": 0.86, "final_state": 0.27}, "change_eV": {"HSE06": 0.33, "r²SCAN": 0.31, "PBEsol": 0.26}, "parts_of_PBEsol's_change_eV": {"initial_state": 0.29, "final_state": -0.03}, "size_check_eV": 0.03}, {"atom": "Si4", "which": "2.4 Å from the defect's centre", "place": "0.7 Å into the Si₀.₇₅Ge₀.₂₅ from interface 2", "bonds_angstrom": {"O161": 1.627, "O205": 1.834, "Si10": 2.36, "Si15": 2.372}, "iao_charge": 0.99, "Si 2p shift, eV": {"HSE06": 2.95, "r²SCAN": 2.88, "PBEsol": 2.54}, "parts_of_PBEsol's_shift_eV": {"initial_state": 2.07, "final_state": 0.47}, "change_eV": {"HSE06": 0.94, "r²SCAN": 0.84, "PBEsol": 0.73}, "parts_of_PBEsol's_change_eV": {"initial_state": 0.94, "final_state": -0.21}, "size_check_eV": 0.01}], "near_atoms_angstrom": {"H209": [0.0, 0.0, 0.0], "O205": [0.02, -0.03, 1.0], "O151": [-0.05, 0.01, -1.8], "Si3": [-1.19, -1.21, 1.67], "Si4": [1.23, 1.16, 1.7], "O161": [1.79, 1.81, 0.32], "O160": [-1.94, -1.69, 0.29], "Si130": [1.23, -0.74, -2.53], "O167": [2.08, -1.55, -1.41], "Si112": [-1.15, 1.05, -2.53], "O199": [-2.23, 1.54, -1.44], "O154": [-2.35, 2.83, 0.86], "H113": [-0.41, 2.21, -3.03], "O143": [2.08, 0.44, -3.23], "O175": [2.46, -3.04, 0.73], "Si120": [2.85, 2.75, -0.51], "Si129": [-3.2, 2.37, -0.43], "Si8": [-4.53, 0.88, 1.77]}, "PBEsol's initial-state changes of the near atoms' lines, with no hole, eV": {"O205 1s": 2.4, "O151 1s": 1.09, "Si3 2p": 0.92, "Si4 2p": 0.94, "O161 1s": 0.69, "O160 1s": 0.67, "Si130 2p": 0.63, "O167 1s": 0.51, "Si112 2p": 0.66, "O199 1s": 0.54, "O154 1s": 0.34, "O143 1s": 0.53, "O175 1s": 0.32, "Si120 2p": 0.41, "Si129 2p": 0.36}}, {"charge": "−1", "net_spin_moment_mu_B": 0, "Fermi levels at which our DFT code's HSE06 has it lowest of the charges that stayed at the defect, in eV over the valence edge of Si₀.₇₅Ge₀.₂₅ where that layer comes nearest, in a gap of 0.91 eV": [0.74, 0.91], "place": "0.2 Å into the amorphous SiO₂ from interface 2", "new_bonds_angstrom": {"Si8–H209": 1.55}, "atoms_with_a_hole": [{"atom": "O205", "which": "4.2 Å from the defect's centre", "place": "0.2 Å into the Si₀.₇₅Ge₀.₂₅ from interface 2", "bonds_angstrom": {"Si4": 1.65, "Si3": 1.653}, "bond_angles_degrees": [147], "iao_charge": -0.89, "O 1s shift, eV": {"HSE06": -1.6, "r²SCAN": -1.57, "PBEsol": -1.51}, "parts_of_PBEsol's_shift_eV": {"initial_state": -0.12, "final_state": -1.39}, "change_eV": {"HSE06": -0.39, "r²SCAN": -0.37, "PBEsol": -0.31}, "parts_of_PBEsol's_change_eV": {"initial_state": -0.34, "final_state": 0.03}, "size_check_eV": 0.01}, {"atom": "Si8", "which": "bonded to the added H", "place": "0.6 Å into the Si₀.₇₅Ge₀.₂₅ from interface 2", "bonds_angstrom": {"H209": 1.552, "O185": 1.683, "Si11": 2.36, "Si7": 2.38, "Si14": 2.579}, "iao_charge": 0.59, "Si 2p shift, eV": {"HSE06": 0.22, "r²SCAN": 0.26, "PBEsol": 0.2}, "parts_of_PBEsol's_shift_eV": {"initial_state": -0.15, "final_state": 0.35}, "change_eV": {"HSE06": -0.77, "r²SCAN": -0.73, "PBEsol": -0.67}, "parts_of_PBEsol's_change_eV": {"initial_state": -0.72, "final_state": 0.05}, "size_check_eV": -0.01}, {"atom": "Si4", "which": "5.6 Å from the defect's centre", "place": "0.7 Å into the Si₀.₇₅Ge₀.₂₅ from interface 2", "bonds_angstrom": {"O161": 1.644, "O205": 1.65, "Si10": 2.364, "Si15": 2.364}, "iao_charge": 1.08, "Si 2p shift, eV": {"HSE06": 1.69, "r²SCAN": 1.74, "PBEsol": 1.56}, "parts_of_PBEsol's_shift_eV": {"initial_state": 0.86, "final_state": 0.7}, "change_eV": {"HSE06": -0.33, "r²SCAN": -0.31, "PBEsol": -0.25}, "parts_of_PBEsol's_change_eV": {"initial_state": -0.27, "final_state": 0.02}, "size_check_eV": 0.03}], "near_atoms_angstrom": {"H209": [0.0, 0.0, 0.0], "Si8": [-0.38, 1.31, 0.74], "O185": [-0.28, 2.24, -0.65], "Si7": [-2.27, -0.11, 1.05], "O160": [2.25, -0.97, -0.55], "H110": [-2.59, -0.37, -0.37], "Si11": [1.39, 0.7, 2.18], "O146": [0.06, -1.61, -2.14], "Si139": [1.32, -2.1, -1.23], "Si3": [2.97, -0.4, 0.82], "Si16": [-1.33, -1.96, 2.19], "O156": [0.73, -3.15, -0.17], "Si129": [0.87, 3.17, -1.27], "Si24": [0.08, -0.68, 3.56], "O199": [1.79, 2.33, -2.32], "Si6": [-0.2, -3.69, 1.06], "Si116": [-1.16, -2.42, -2.83], "O205": [4.11, 0.71, 0.38], "Si4": [5.2, 1.85, 0.88]}, "PBEsol's initial-state changes of the near atoms' lines, with no hole, eV": {"Si8 2p": -0.72, "O185 1s": -0.7, "Si7 2p": -0.58, "O160 1s": -0.4, "Si11 2p": -0.5, "O146 1s": -0.32, "Si139 2p": -0.27, "Si3 2p": -0.42, "Si16 2p": -0.37, "O156 1s": -0.3, "Si129 2p": -0.46, "Si24 2p": -0.32, "O199 1s": -0.34, "Si6 2p": -0.33, "Si116 2p": -0.26}}], "agreement_of_the_functionals_on_the_changes": {"margin": 0.1, "all methods": {"on_each_atom's_sign": {"agree": 6, "disagree": 0}, "on_each_pair's_order": {"agree": 14, "disagree": 0, "too_close_to_tell": 1}}, "r²SCAN against HSE06": {"on_each_atom's_sign": {"agree": 6, "disagree": 0}, "on_each_pair's_order": {"agree": 14, "disagree": 0, "too_close_to_tell": 1}, "mean_difference": -0.02, "mean_absolute_difference_as_percent_of_the_mean_size": 4.9, "mean_absolute_difference_in_changes_between_atoms_as_percent_of_their_mean_size": 4.5}, "PBEsol against HSE06": {"on_each_atom's_sign": {"agree": 6, "disagree": 0}, "on_each_pair's_order": {"agree": 14, "disagree": 0, "too_close_to_tell": 1}, "mean_difference": -0.0533, "mean_absolute_difference_as_percent_of_the_mean_size": 14.8, "mean_absolute_difference_in_changes_between_atoms_as_percent_of_their_mean_size": 13.1}}, "median minutes for one hole on 32 CPUs, with each functional starting from the last one's orbitals": {"PBEsol": 3.5, "r²SCAN": 4.6, "HSE06": 21.6}, "run_times": ["single points of the ground state in VASP, in PBEsol, then r²SCAN, then HSE06, 3 runs (208 to 209 atoms): 2,430 to 2,477 s each on 32 vCPUs (AMD EPYC).", "single points with a core hole in VASP, in PBEsol, then r²SCAN, then HSE06, 16 runs (208 to 209 atoms): 1,053 to 2,847 s each on 32 vCPUs (AMD EPYC, Intel Xeon)."]}